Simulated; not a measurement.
{"formula": "SrMg6Ni6", "space_group": "Immm", "property": "Bader charges", "method": {"name": "r²SCAN, with Bader's analysis of the density", "program": "our DFT code", "known_error": "In our tests on over 100 crystals, our DFT code's and VASP's mean charges of an element differed by 0.01 e in the median, and by about 0.3 e at most, in perchlorates, where our DFT code's match a calculation with all the electrons."}, "notes": ["Sites are numbered by element in the order of the structure's list, and are given only where an element's atoms differ by 0.05 e or more.", "A Bader charge is not an oxidation state: in a salt it's usually smaller, and in an alloy it also counts how the atoms share the space.", "Our own script averages the atoms' charges, and gives any maximum of the density on a bond between two like atoms of a non-metal or metalloid to those atoms.", "Electrons between the atoms, as in an electride, count as an atom's unless the density has a maximum there."], "values": {"mean_charges_e": {"Sr": 1.15, "Mg": 1.41, "Ni": -1.6}, "charges_of_unlike_sites_e": {"Mg1": 1.35, "Mg2": 1.44, "Mg3": 1.44, "Ni1": -1.53, "Ni2": -1.63}, "mean_basin_volumes_Å3": {"Sr": 18.1, "Mg": 7.1, "Ni": 24.0}}, "structure": {"cell": {"a": 5.133, "b": 8.845, "c": 9.033}, "sites": [["Sr", "2a", 0, 0, 0], ["Mg", "4g", 0, 0.3357, 0], ["Mg", "4i", 0, 0, 0.3491], ["Mg", "4j", 0.5, 0, 0.1932], ["Ni", "4h", 0, 0.2619, 0.5], ["Ni", "8k", 0.25, 0.25, 0.25]], "relaxed_in": "r²SCAN", "starting_structure": "a calculated one from the Alexandria database"}, "ground_state": {"method": "r²SCAN", "program": "our DFT code", "energy_above_hull_meV_per_atom": 97, "magnetic_order": "none"}, "run_times": {"this_property": ["Our DFT code, r²SCAN single point with Bader charges (13 atoms, 500 k-points): 17 s on 16 vCPUs (Intel Xeon)."]}}